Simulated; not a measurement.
{"formula": "Pb2AcFeO6", "space_group": "R3", "property": "effective masses", "method": {"name": "r²SCAN+U without spin–orbit coupling or phonons, as the bare bands' conductivity masses, averaged over each edge's carriers at 300 K", "program": "The DFT code and BoltzTraP2 26.3.1", "known_error": "We have no test on magnets, whose masses depend strongly on the functional and the U."}, "notes": ["A carrier's mass is the harmonic mean over directions.", "The distance to the next band is the least at one k-point, among the states within 0.1 eV of the edge.", "The masses are averaged over magnetic domains.", "Spin–orbit coupling on its heavy atoms can change the masses markedly.", "The moments are held in their order, which a real crystal may have lost at 300 K. Another order, even of nearly the same energy, can halve or double a heavy mass.", "These masses can depend strongly on the U, and with the same U two codes differed by a quarter in one of our tests. Real carriers in such a crystal may hop as small polarons, which are left out.", "The remaining notes are on the crystal's structure and ground state.", "In our tests on oxides, the gap in r²SCAN with a U missed measured ones by 0.5 eV on average, and was about as often too wide as too narrow.", "r²SCAN+U can choose the wrong magnetic order, or give one to a crystal that really has none."], "values": {"electron_mass_mₑ": 1.0, "electron_masses_by_direction_mₑ": {"in the ab plane": 0.94, "along c": 1.1}, "electron_density_of_states_mass_mₑ": 0.93, "effective_density_of_conduction_states_at_300_K_per_cm3": 2.2e+19, "distance_to_the_next_conduction_band_of_its_spin_eV": 0.47, "hole_mass_mₑ": 2.2, "hole_masses_by_direction_mₑ": {"in the ab plane": 2.5, "along c": 1.8}, "hole_density_of_states_mass_mₑ": 2.7, "effective_density_of_valence_states_at_300_K_per_cm3": 1.1e+20, "distance_to_the_next_valence_band_of_its_spin_eV": 0.07}, "structure": {"cell": {"a": 5.71, "c": 16.256}, "sites": [["Pb", "3a", 0, 0, 0], ["Pb", "3a", 0, 0, 0.4696], ["Fe", "3a", 0, 0, 0.6893], ["Ac", "3a", 0, 0, 0.2113], ["O", "9b", 0.0385, 0.7364, 0.6056], ["O", "9b", 0.0669, 0.3346, 0.7532]], "relaxed_in": "r²SCAN+U (U = 2.5 eV on Fe)", "starting_structure": "a calculated one from the Alexandria database"}, "ground_state": {"method": "r²SCAN+U", "program": "dft", "energy_above_hull_meV_per_atom": 163, "magnetic_order": "antiferromagnetic"}, "notes_on_the_results": {"notes": ["The magnetic cell is twice as large as the crystal's primitive cell. That folds the bands, so the next band can be the same one, brought from another wavevector."]}, "run_times": {"this_property": ["r²SCAN+U single point with band energies, 5 runs (20 atoms, 200 k-points, spin-polarised): from 3.2 min (bands at 263 k-points) to 9.8 min (bands at 303 k-points) on 16 vCPUs, summing to 35 min.", "BoltzTraP2, band interpolation and Boltzmann transport (20 atoms, 8 bands, 626 irreducible k-points): 10 s on 4 vCPUs (AMD EPYC).", "Together these used 9.3 vCPU-hours."]}}